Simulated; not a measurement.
{"formula": "Fe10O11", "space_group": "P-1", "property": "surface energy and band edges", "of": {"face": "(0 1 0)", "termination": "half a plane of O, with Fe at 0.34 Å and O at 0.44 Å beneath it as cut"}, "method": {"name": "r²SCAN+U (U = 2.5 eV on Fe) on a slab", "program": "dft", "known_error": "Magnets with a gap are untested, and on ten faces of other crystals ionisation energies were on average 0.8 eV too low in r²SCAN and 0.4 eV off in HSE06, and up to 1.7 and 1.1 too low. No slab in those tests had a U."}, "notes": ["The slab was started in the crystal's magnetic order, and no other was tried at the face.", "The moments are sizes, for each element's outermost atoms, however deep those lie. Each is within a sphere whose radius is about 0.4 of its atom's shortest bond, so a change in that bond at the face changes the value by that alone.", "The cut leaves half of one plane on each side, and a face that ends in a whole plane can have very different values.", "The cut breaks 30.8 Fe–O (2.09 to 2.17 Å) bonds per nm², for the two new faces together.", "The slab is bare and stoichiometric. A learned potential (PET-OMat) chose its cut and starting positions, from which r²SCAN+U relaxed it, with its middle held. A reconstruction may have been missed.", "The remaining notes are on the crystal's structure and ground state.", "In our tests on oxides, the gap in r²SCAN with a U missed measured ones by 0.5 eV on average, and was about as often too wide as too narrow.", "r²SCAN+U can choose the wrong magnetic order, or give one to a crystal that really has none."], "caution": "Some of these results are doubtful; see the notes after them.", "values": {"surface_energy_J_per_m2": 1.05, "ionisation_energy_eV": 4.57, "electron_affinity_eV": 3.62, "gap_at_face_eV": 0.95, "tensile_surface_stress_averaged_over_directions_N_per_m": -0.3, "outer_atoms_move_out_from_slab_middle_A": {"O": -0.19}, "moment_within_spheres_of_topmost_atoms_μB": {"Fe": 3.2}, "their_moment_within_spheres_in_the_crystal_μB": {"Fe": 3.44}}, "structure": {"cell": {"a": 5.339, "b": 6.699, "c": 6.773, "alpha": 107.16, "beta": 99.28, "gamma": 104.33}, "sites": [["Fe", "2i", 0.0603, 0.6857, 0.9179], ["Fe", "2i", 0.1551, 0.0552, 0.7387], ["Fe", "2i", 0.2255, 0.402, 0.5641], ["Fe", "2i", 0.324, 0.7678, 0.3607], ["Fe", "2i", 0.4115, 0.1606, 0.1838], ["O", "1a", 0, 0, 0], ["O", "2i", 0.0809, 0.3748, 0.8282], ["O", "2i", 0.1752, 0.7235, 0.6535], ["O", "2i", 0.2567, 0.072, 0.4485], ["O", "2i", 0.3288, 0.447, 0.2904], ["O", "2i", 0.4409, 0.8397, 0.0965]], "relaxed_in": "r²SCAN+U (U = 2.5 eV on Fe)", "starting_structure": "a calculated one from the Materials Project", "slab": {"atoms": 126, "thickness_A": 18.2, "surface_cell": {"a": 5.34, "b": 13.55, "gamma": 80.7}}}, "ground_state": {"method": "r²SCAN+U", "program": "dft", "energy_above_hull_meV_per_atom": 51, "magnetic_order": "antiferromagnetic"}, "notes_on_the_results": {"notes": ["A calculation of the band edges in HSE06 failed.", "In the slab's middle, the orbitals that have a U started from the crystal's own filling. Near its faces they went on from a thinner slab's, which had started from that too. The free atoms were slightly shaken. Some or all of the outer Fe ions ended in another filling than the crystal's. The outer ions' other fillings weren't searched, and one may lie lower.", "Another cut of this face gives 1.04 J/m².", "The remaining notes are on the crystal's structure and ground state.", "Another structure of this formula, one from the Materials Project in space group P-1 too but with its atoms arranged differently, lies 9 meV per atom below the crystal.", "The lowest calculated mixture of competing phases rests on the fitted energy of Fe, with which that metal's compounds are usually off by 0.1 eV for each of its atoms, and seldom by over 0.3. Alloys and other metal-rich compounds of Fe are left out in r²SCAN+U, and one of them might lower the mixture."]}, "run_times": {"this_property": ["The learned potential PET-OMat, first guess at the structure, which DFT may not use (42 atoms): 16 s on 4 vCPUs (AMD EPYC).", "The learned potential PET-OMat, screening and relaxations of candidate slabs, 5 runs: from 19 s (at most 96 atoms) to 6.0 min (at most 185 atoms, 9 faces) on 16 vCPUs, summing to 12 min.", "r²SCAN+U relaxation in a fixed cell, 11 runs (spin-polarised): from 5.9 min (42 atoms, 84 k-points, 6 steps) to 39 min (210 atoms, 4 k-points, cell with vacuum, 8 steps) on 16 vCPUs, summing to 4.0 h.", "r²SCAN+U relaxation in a fixed cell (168 atoms, 9 k-points, spin-polarised, cell with vacuum, 6 steps): 16 min on 32 vCPUs (AMD EPYC).", "r²SCAN+U single point, 14 runs (spin-polarised): from 49 s (84 atoms, 6 k-points, cell with vacuum) to 27 min (210 atoms, 9 k-points, cell with vacuum) on 16 vCPUs, summing to 97 min.", "r²SCAN+U single point with band energies, 6 runs (spin-polarised): from 19 s (42 atoms, 24 k-points, bands at 1 k-point) to 39 min (168 atoms, 12 k-points, bands at 17 k-points, cell with vacuum) on 16 vCPUs, summing to 1.7 h.", "HSE06 single point with band energies, 2 runs (42 atoms, 24 k-points, bands at 1 k-point, spin-polarised): 2.2 to 4.5 min each on 32 vCPUs (Intel Xeon).", "PBEsol+U single point, 2 runs (42 atoms, 8 k-points, spin-polarised): 19 to 48 s each on 4 vCPUs (AMD EPYC).", "PBEsol+U search for the lowest filling of the orbitals (42 atoms, 8 k-points, spin-polarised, light settings): 97 s on 16 vCPUs (AMD EPYC).", "HSE06 single point, with its SCF unconverged, 3 runs (84 atoms, 6 k-points, spin-polarised, cell with vacuum): 65 to 73 min each on 32 vCPUs (Intel Xeon), summing to 3.4 h.", "HSE06 single point, unfinished (84 atoms, 6 k-points, spin-polarised, cell with vacuum): 20 h on 32 vCPUs (Intel Xeon).", "Together these used 884 vCPU-hours.", "These runs were for 5 cuts of its faces together."]}}